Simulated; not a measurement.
{"property": "binding energies and charge levels of a defect pair", "host": "4H-SiC", "formula": "SiC", "space_group": "P6_3mc", "defect": "Be on a site of Si next to Ga on a site of Si", "symbol": "Be_Si–Ga_Si", "method": "The defects' values and the gaps are calculated by DFT, and not measured. The main ones are the hybrid HSE06's, with r²SCAN's beside them where those were obtained. The program is the DFT code, a plane-wave PAW code, at 420 eV, with one mean-value k-point in each supercell. In every functional the cell is held at r²SCAN's lattice, and the host's sites and the distances between them are r²SCAN's. At each charge r²SCAN relaxed many starts in the small cell (sites, bonds made or broken, spins and random moves), and the best of those in the main cell. HSE06 then relaxed the best few at the charges that might be stable, with further starts where a carrier might settle on one atom. In the main cell the lowest states' energies add r²SCAN's change from that k-point to a 2×2×2 mesh. Charged cells have Kumagai and Oba's correction (Phys. Rev. B 89, 195205), by our own code, with the static permittivity. Band edges are the perfect crystal's in the same functional, a hybrid's from a coarse mesh plus r²SCAN's change to a fine one, and they aren't shifted to the measured gap. As a check of the size, r²SCAN's lowest structures were relaxed again in the large cell. There is no spin–orbit coupling, dispersion term or vibrational energy. Each run's spin is collinear and fixed. Open shells with no net spin were tried only on dangling bonds in a covalent crystal, or where some moments had turned over by themselves. Holes on separate anions were mostly tried only with parallel spins, so their net spin is undecided.", "known_error": "Against 60 measured levels of pairs, most of them in Si and none a deep one in an oxide, this method's HSE06 missed by 0.09 eV on average and by at most 0.42, so close levels or spins may be in the wrong order, and 14 of the 60 came out metastable or at or beyond a band's edge. Against 18 measured binding energies HSE06 missed by 0.21 eV on average and by at most 0.74, nearly always binding too strongly. Other functionals' values weren't checked against measurements. Levels in wide-gap oxides and nitrides are probably less sure, since they move with the share of exact exchange. The large cell moved about 95% of r²SCAN's levels and bindings by 0.09 eV or less, though it tends to move a layered host's further. Searching 61 defects again, with three times the random moves, found a lower state in HSE06 for 5 of them, by 0.2 to 0.5 eV, and at 7 of 183 stable charges.", "definitions": "The two parts are nearest neighbours of their kinds of site, and an interstitial lies beside its partner or on an atom beside it. A binding energy is the separate parts' energy less the pair's, so it's positive where they attract. At a fixed charge the parts share it in the cheapest way that their counted states allow, which may leave a hole (h⁺) or an electron (e⁻) to the crystal. At a given Fermi level each has its own stable charge, and electrons come and go at that level. A neutral defect is the lowest of its neutral state and its charged ones with their carriers given to the crystal, at the band's edge or self-trapped. Each charge has the lowest sites, shape and spin that were found for it, so a level may join states on unlike sites. Levels are thermodynamic. Stable charges, structures and unlabelled values are HSE06's. A level at or just beyond an edge is of a localised state, and may lie inside the real gap, above all where HSE06's is too narrow. Another functional's values are for the same charges, from its own valence band, and may lie outside its own gap. They're left out where no such state was obtained in it, or its lowest isn't counted. A state isn't counted if a carrier has over 30% of its weight spread on the far half of the atoms, so shallow, hydrogen-like levels are missing, and such a donor or acceptor shows as charged across the gap. Nor is one in which the host breaks down at an extreme charge, by joining its anions with more holes than the parts bring or by further atoms leaving their sites, though most that have a milder charge's shape do count, as do most pairs with v_O at +2. Such states weren't searched in full. A state's energy is its cell's less the perfect cell's, with its electrons exchanged at the valence band's top and no reservoir for its atoms. Its nearest atoms are in Å from its middle. An atom's moment is the spin in its share of the cell, which can be a neighbour's dangling bond's. A small v is a vacancy.", "notes_with_values_in_HSE06_unless_they_name_another_method": ["Some of these results are doubtful; see the notes after them."], "band_gap_eV": {"HSE06": 3.14, "r2SCAN": 2.6}, "binding_energies": {"at_fixed_charge": [{"reaction": "Be_Si(0) + Ga_Si(0) → Be_Si–Ga_Si(0)", "binding_eV": {"HSE06": 0.29, "r2SCAN": 0.25}}, {"reaction": "Be_Si(0) + Ga_Si(-1) → Be_Si–Ga_Si(-1)", "binding_eV": {"HSE06": 0.2, "r2SCAN": 0.19, "r2SCAN_in_the_large_cell": 0.1}}, {"reaction": "Be_Si(-1) + Ga_Si(-1) → Be_Si–Ga_Si(-2)", "binding_eV": {"HSE06": -0.35, "r2SCAN": -0.36, "r2SCAN_in_the_large_cell": -0.34}}, {"reaction": "Be_Si(-2) + Ga_Si(-1) → Be_Si–Ga_Si(-3)", "binding_eV": {"HSE06": -0.98, "r2SCAN": -0.97, "r2SCAN_in_the_large_cell": -0.97}}], "by_fermi_level_in_HSE06": [{"fermi_level": "the valence band's top", "reaction": "Be_Si(0) + Ga_Si(0) → Be_Si–Ga_Si(0)", "binding_eV": {"HSE06": 0.29}}, {"fermi_level": "mid-gap", "reaction": "Be_Si(-2) + Ga_Si(-1) → Be_Si–Ga_Si(-2) + e⁻", "binding_eV": {"HSE06": -0.79}}, {"fermi_level": "the conduction band's bottom", "reaction": "Be_Si(-2) + Ga_Si(-1) → Be_Si–Ga_Si(-3)", "binding_eV": {"HSE06": -0.98}}], "between_neutral_defects_in_HSE06": {"binding_eV": {"HSE06": 0.29}, "with_their_carriers_in_the_crystal": []}}, "stable_charges_in_HSE06": [0, -1, -2, -3], "charge_transition_levels": [{"transition": "(0/-1)", "above_valence_band_eV": {"HSE06": 0.32, "r2SCAN": 0.17, "r2SCAN_in_the_large_cell": 0.21}, "below_conduction_band_in_HSE06_eV": 2.82}, {"transition": "(-1/-2)", "above_valence_band_eV": {"HSE06": 0.9, "r2SCAN": 0.71, "r2SCAN_in_the_large_cell": 0.61}, "below_conduction_band_in_HSE06_eV": 2.24}, {"transition": "(-2/-3)", "above_valence_band_eV": {"HSE06": 1.75, "r2SCAN": 1.43, "r2SCAN_in_the_large_cell": 1.44}, "below_conduction_band_in_HSE06_eV": 1.39}], "levels_at_or_just_beyond_an_edge_in_HSE06": [{"transition": "(+1/0)", "above_valence_band_eV": {"HSE06": -0.08, "r2SCAN": -0.04}, "below_conduction_band_in_HSE06_eV": 3.22}], "parts_alone": {"Be_Si": {"stable_charges_in_HSE06": [0, -1, -2], "charge_transition_levels": [{"transition": "(0/-1)", "above_valence_band_eV": {"HSE06": 0.35, "r2SCAN": 0.15, "r2SCAN_in_the_large_cell": 0.17}, "below_conduction_band_in_HSE06_eV": 2.79}, {"transition": "(-1/-2)", "above_valence_band_eV": {"HSE06": 1.13, "r2SCAN": 0.82, "r2SCAN_in_the_large_cell": 0.81}, "below_conduction_band_in_HSE06_eV": 2.01}]}, "Ga_Si": {"stable_charges_in_HSE06": [0, -1], "charge_transition_levels": [{"transition": "(0/-1)", "above_valence_band_eV": {"HSE06": 0.23, "r2SCAN": 0.11}, "below_conduction_band_in_HSE06_eV": 2.91}]}}, "states": [{"method": "HSE06", "charge": 1, "stable_for_fermi_levels_eV": null, "net_spin_μB": 0, "structure": "One Ga lies on a 4-fold site of Si, with 4 C at 1.96 to 2.07 Å. One Be lies on a 4-fold site of Si, with 4 C at 1.76 to 2.21 Å. Those two atoms are 2.87 Å apart.", "energy_eV": {"HSE06": -2596.425}, "of_which_Kumagai_Oba_correction_eV": 0.059}, {"method": "HSE06, with r²SCAN's change to the finer mesh in its energy", "charge": 0, "stable_for_fermi_levels_eV": [0.0, 0.32], "net_spin_μB": 1, "structure": "One Be lies on a 4-fold site of Si, with 4 C at 1.75 to 2.09 Å. One Ga lies on a 4-fold site of Si, with 4 C at 1.97 to 2.12 Å. Those two atoms are 2.93 Å apart. Its largest moments, in μB, are 0.47 on C.", "energy_eV": {"HSE06": -2596.505}, "of_which_Kumagai_Oba_correction_eV": 0, "nearest_atoms": ["Be 0.70 -1.29 0.06", "Ga -0.70 1.29 -0.06", "C 0.80 -1.37 1.81", "C -0.73 -0.70 -0.81", "C 0.88 2.22 -0.77", "C -0.75 1.28 1.91", "C -2.38 2.19 -0.78", "C 2.42 -0.43 -0.76", "C 0.75 -3.20 -0.77"], "next_state_found": {"method": "HSE06, with r²SCAN's change to the finer mesh in its energy", "higher_by_eV": {"HSE06": 0.06}, "net_spin_μB": 1, "structure": "One Ga lies on a 4-fold site of Si, with 4 C at 1.97 to 2.09 Å. One Be lies on a 4-fold site of Si, with 4 C at 1.77 to 2.25 Å. Those two atoms are 2.88 Å apart. Its largest moments, in μB, are 0.40 on C, -0.32 on C, 0.15 on C and 0.10 on C. With opposed moments it may be a broken-symmetry stand-in, in which case the true spin state and the gaps to other spins may differ."}}, {"method": "HSE06, with r²SCAN's change to the finer mesh in its energy", "charge": -1, "stable_for_fermi_levels_eV": [0.32, 0.9], "net_spin_μB": 0, "structure": "One Be lies on a 4-fold site of Si, with 4 C at 1.81 to 2.25 Å. One Ga lies on a 4-fold site of Si, with 4 C at 1.97 to 2.10 Å. Those two atoms are 2.85 Å apart.", "energy_eV": {"HSE06": -2596.185}, "of_which_Kumagai_Oba_correction_eV": 0.225, "nearest_atoms": ["Be 0.76 -1.20 0.04", "Ga -0.76 1.20 -0.04", "C 2.27 -0.53 -0.70", "C 0.72 -1.42 1.84", "C -0.81 -0.77 -0.77", "C 0.82 2.16 -0.74", "C -0.82 1.22 1.93", "C -2.44 2.14 -0.74", "C 0.67 -3.30 -0.76"], "next_state_found": {"method": "HSE06, with r²SCAN's change to the finer mesh in its energy", "higher_by_eV": {"HSE06": 0.04}, "net_spin_μB": 2, "structure": "One Be lies on a 4-fold site of Si, with 4 C at 1.78 to 2.20 Å. One Ga lies on a 4-fold site of Si, with 4 C at 1.98 to 2.04 Å. Those two atoms are 3.04 Å apart. Its largest moments, in μB, are 0.53 on C, 0.42 on C, 0.22 on C, 0.12 on Be and 0.12 on C."}}, {"method": "HSE06, with r²SCAN's change to the finer mesh in its energy", "charge": -2, "stable_for_fermi_levels_eV": [0.9, 1.75], "net_spin_μB": 1, "structure": "One Be lies on a 4-fold site of Si, with 4 C at 1.84 to 2.10 Å. One Ga lies on a 4-fold site of Si, with 4 C at 1.98 to 2.04 Å. Those two atoms are 3.13 Å apart. Its largest moments, in μB, are 0.52 on C and 0.10 on C.", "energy_eV": {"HSE06": -2595.285}, "of_which_Kumagai_Oba_correction_eV": 0.744, "nearest_atoms": ["Be 0.81 -1.34 0.02", "Ga -0.81 1.34 -0.02", "C 2.23 -0.40 -0.67", "C 0.68 -1.30 1.86", "C 0.66 -3.07 -0.69", "C -0.95 -0.50 -0.76", "C 0.78 2.30 -0.71", "C -0.85 1.36 1.97", "C -2.48 2.29 -0.71"], "next_state_found": {"method": "HSE06, with r²SCAN's change to the finer mesh in its energy", "higher_by_eV": {"HSE06": 0.05}, "net_spin_μB": 1, "structure": "One Be lies on a 4-fold site of Si, with 4 C at 1.83 to 2.17 Å. One Ga lies on a 4-fold site of Si, with 4 C at 1.97 to 2.04 Å. Those two atoms are 3.18 Å apart. Its largest moments, in μB, are 0.56 on C."}}, {"method": "HSE06, with r²SCAN's change to the finer mesh in its energy", "charge": -3, "stable_for_fermi_levels_eV": [1.75, 3.14], "net_spin_μB": 0, "structure": "One Ga lies on a 4-fold site of Si, with 4 C at 1.95 to 2.03 Å. One Be lies on a 4-fold site of Si, with 4 C at 1.84 to 1.93 Å. Those two atoms are 3.04 Å apart.", "energy_eV": {"HSE06": -2593.53}, "of_which_Kumagai_Oba_correction_eV": 1.609, "nearest_atoms": ["Ga 0.76 1.31 0.00", "Be -0.76 -1.31 0.00", "C -0.84 0.40 -0.66", "C -2.31 -2.23 -0.62", "C 0.82 -2.21 -0.62", "C -0.74 -1.31 1.93", "C 2.43 0.41 -0.66", "C 0.80 1.35 2.02", "C 0.80 3.23 -0.66"], "next_state_found": {"method": "HSE06, with r²SCAN's change to the finer mesh in its energy", "higher_by_eV": {"HSE06": 0.06}, "net_spin_μB": 0, "structure": "One Be lies on a 4-fold site of Si, with 4 C at 1.84 to 1.92 Å. One Ga lies on a 4-fold site of Si, with 4 C at 1.96 to 2.03 Å. Those two atoms are 3.04 Å apart."}}], "search": {"charges_tried": [-5, -4, -3, -2, -1, 0, 1, 2, 3], "r2SCAN_relaxations_in_the_small_cell": 434, "r2SCAN_relaxations_in_the_main_cell": 59, "HSE06_relaxations": 31}, "host_crystal": {"lattice": "relaxed in r²SCAN", "primitive_cell_Å": ["3.0775 0.0000 0.0000", "-1.5388 2.6652 0.0000", "0.0000 0.0000 10.0765"], "atoms_Å": ["Si 0.0000 0.0000 10.0762", "Si 0.0000 0.0000 5.0380", "Si 0.0000 1.7768 2.5194", "Si 1.5388 0.8884 7.5577", "C 0.0000 0.0000 1.8885", "C 0.0000 0.0000 6.9268", "C 0.0000 1.7768 4.4143", "C 1.5388 0.8884 9.4526"], "static_permittivity_in_r2SCAN_xx_yy_zz": [9.7, 9.7, 10.4], "supercells": {"small": {"atoms": 96, "nearest_image_Å": 10.7}, "main": {"atoms": 160, "nearest_image_Å": 12.3, "matrix": [[0, 4, 0], [2, -1, -1], [-5, -2, 0]], "k_point": [0.188, 0.145, 0.25]}, "large": {"atoms": 320, "nearest_image_Å": 15.9}}}, "notes_on_the_results": {"notes_with_values_in_HSE06_unless_they_name_another_method": ["Be_Si–Ga_Si(+1) is at one k-point alone, with no change to the finer mesh.", "Be_Si–Ga_Si(0) has another spin within 0.1 eV, so its spin is undecided.", "Be_Si–Ga_Si(-1) has another spin within 0.1 eV, so its spin is undecided.", "Be_Si(0) has another spin within 0.1 eV, so its spin is undecided."]}, "run_times": ["search of many r²SCAN relaxations, four at a time, in the small cell, 13 runs (96 atoms): 302 to 1,294 s each on 16 vCPUs (AMD EPYC).", "r²SCAN relaxation, in the main cell, 60 runs: 28 to 180 s each on 8 vCPUs (AMD EPYC, Intel Xeon).", "HSE06 band edges, in the primitive cell (8 atoms): 8 s on 32 vCPUs (AMD EPYC).", "r²SCAN band edges, in the primitive cell, 2 runs (8 atoms): 6 to 10 s each on 32 vCPUs (AMD EPYC).", "HSE06 relaxation, in the main cell, 32 runs: 5 to 16 s each on one H100.", "r²SCAN single point, in the main cell on 2×2×2 k-points, 41 runs: 32 to 265 s each on 16 vCPUs (AMD EPYC, Intel Xeon).", "r²SCAN single point, in the main cell, 17 runs: 16 to 79 s each on 8 vCPUs (AMD EPYC).", "r²SCAN relaxation, in the large cell: 31 s on 32 vCPUs (AMD EPYC).", "r²SCAN relaxation, in the large cell, 4 runs: 5 to 16 s each on one H100."]}